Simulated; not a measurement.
{"formula": "Ba4Ir3NbO12", "space_group": "R-3m", "property": "shifts of the vibrations at Γ with pressure", "method": {"name": "harmonic modes at Γ, from force constants by perturbation theory in r²SCAN, in cells with 1% less and more volume, with the shape and atoms relaxed", "program": "The DFT code, with our own scripts for the modes and their slopes", "known_error": "In our tests on 14 insulators without moments, half of 62 measured slopes, all under 10 cm⁻¹ per GPa, were met within 0.4, and nine in ten within 1.1."}, "notes": ["A Grüneisen parameter is −d ln ν/d ln V, and a slope is that times the frequency over the bulk modulus, both at zero pressure and 0 K.", "In our tests, two codes' Grüneisen parameters differed by up to 0.15 for lines above 170 cm⁻¹, and mostly by up to 0.4 for those from 90 to 150, and none under 90 was compared. For a line near 90 cm⁻¹ that pressure softens fast, they were −5.9 and −4.4.", "Polar modes are taken at their transverse frequencies.", "The values leave out spin–orbit coupling."], "caution": "The crystal's structure or ground state is in some doubt; see the notes after the results.", "structure": {"cell": {"a": 5.784, "c": 28.605}, "sites": [["Ba", "6c", 0, 0, 0.2143], ["Ba", "6c", 0, 0, 0.3707], ["Ir", "3a", 0, 0, 0], ["Ir", "6c", 0, 0, 0.0877], ["Nb", "3b", 0, 0, 0.5], ["O", "18h", 0.1599, 0.8401, 0.9563], ["O", "18h", 0.1637, 0.8363, 0.5394]], "relaxed_in": "r²SCAN", "starting_structure": "a guess, made by putting other elements into another crystal's structure, and relaxing or resizing it with learned potentials"}, "values": {"highest_mode_slope_cm-1_per_GPa": 8.4, "highest_mode_gruneisen_parameter": 1.54, "least_gruneisen_parameter_of_modes_from_50_cm-1": 0.48, "modes": [{"frequency_cm-1": 77, "symmetry": "A2u", "allowed_in": "infrared", "gruneisen_parameter": 4.5, "slope_cm-1_per_GPa": 2.4, "kinetic_energy_and_motion": "Ba 73%, Ir 20%"}, {"frequency_cm-1": 78, "symmetry": "Eg", "allowed_in": "Raman", "gruneisen_parameter": 1.7, "slope_cm-1_per_GPa": 0.9, "kinetic_energy_and_motion": "Ba 45%, Ir 30%, O 25%"}, {"frequency_cm-1": 84, "symmetry": "Eu", "allowed_in": "infrared", "gruneisen_parameter": 2.1, "slope_cm-1_per_GPa": 1.2, "kinetic_energy_and_motion": "Ba 76%"}, {"frequency_cm-1": 90, "symmetry": "A1g", "allowed_in": "Raman", "gruneisen_parameter": 2.6, "slope_cm-1_per_GPa": 1.6, "kinetic_energy_and_motion": "Ba 100%"}, {"frequency_cm-1": 100, "symmetry": "A2u", "allowed_in": "infrared", "gruneisen_parameter": 2.6, "slope_cm-1_per_GPa": 1.8, "kinetic_energy_and_motion": "Ba 85%"}, {"frequency_cm-1": 104, "symmetry": "A1g", "allowed_in": "Raman", "gruneisen_parameter": 2.2, "slope_cm-1_per_GPa": 1.6, "kinetic_energy_and_motion": "Ba 99%"}, {"frequency_cm-1": 105, "symmetry": "Eg", "allowed_in": "Raman", "gruneisen_parameter": 1.7, "slope_cm-1_per_GPa": 1.2, "kinetic_energy_and_motion": "Ba 81%"}, {"frequency_cm-1": 115, "symmetry": "Eu", "allowed_in": "infrared", "gruneisen_parameter": 3.0, "slope_cm-1_per_GPa": 2.4, "kinetic_energy_and_motion": "Ba 59%, Ir 33%"}, {"frequency_cm-1": 122, "symmetry": "Eg", "allowed_in": "Raman", "gruneisen_parameter": 2.3, "slope_cm-1_per_GPa": 2.0, "kinetic_energy_and_motion": "Ba 70%, Ir 15%, O 15%"}, {"frequency_cm-1": 123, "symmetry": "A2g", "allowed_in": "neither Raman nor infrared", "gruneisen_parameter": 2.7, "slope_cm-1_per_GPa": 2.3, "kinetic_energy_and_motion": "O 100%"}, {"frequency_cm-1": 129, "symmetry": "Eu", "allowed_in": "infrared", "gruneisen_parameter": 1.7, "slope_cm-1_per_GPa": 1.5, "kinetic_energy_and_motion": "Ir 50%, Ba 23%, O 21%"}, {"frequency_cm-1": 166, "symmetry": "Eg", "allowed_in": "Raman", "gruneisen_parameter": 1.1, "slope_cm-1_per_GPa": 1.3, "kinetic_energy_and_motion": "O 70%, Ir 27%"}, {"frequency_cm-1": 194, "symmetry": "A2u", "allowed_in": "infrared", "gruneisen_parameter": 1.89, "slope_cm-1_per_GPa": 2.5, "kinetic_energy_and_motion": "Ir 58%, O 28%"}, {"frequency_cm-1": 205, "symmetry": "A1g", "allowed_in": "Raman", "gruneisen_parameter": 1.41, "slope_cm-1_per_GPa": 2.0, "kinetic_energy_and_motion": "Ir 89%"}, {"frequency_cm-1": 234, "symmetry": "A2u", "allowed_in": "infrared", "gruneisen_parameter": 1.96, "slope_cm-1_per_GPa": 3.2, "kinetic_energy_and_motion": "Nb 50%, Ir 40%"}, {"frequency_cm-1": 234, "symmetry": "Eu", "allowed_in": "infrared", "gruneisen_parameter": 1.36, "slope_cm-1_per_GPa": 2.2, "kinetic_energy_and_motion": "Ir 39%, O 31%, Nb 29%"}, {"frequency_cm-1": 251, "symmetry": "A1u", "allowed_in": "neither Raman nor infrared", "gruneisen_parameter": 0.98, "slope_cm-1_per_GPa": 1.7, "kinetic_energy_and_motion": "O 100%"}, {"frequency_cm-1": 262, "symmetry": "A2g", "allowed_in": "neither Raman nor infrared", "gruneisen_parameter": 1.16, "slope_cm-1_per_GPa": 2.1, "kinetic_energy_and_motion": "O 100%"}, {"frequency_cm-1": 267, "symmetry": "Eu", "allowed_in": "infrared", "gruneisen_parameter": 0.83, "slope_cm-1_per_GPa": 1.5, "kinetic_energy_and_motion": "O 82%, Nb 17%"}, {"frequency_cm-1": 287, "symmetry": "Eg", "allowed_in": "Raman", "gruneisen_parameter": 0.88, "slope_cm-1_per_GPa": 1.7, "kinetic_energy_and_motion": "O 87%"}, {"frequency_cm-1": 314, "symmetry": "Eu", "allowed_in": "infrared", "gruneisen_parameter": 0.81, "slope_cm-1_per_GPa": 1.8, "kinetic_energy_and_motion": "O 73%, Nb 24%"}, {"frequency_cm-1": 342, "symmetry": "A1u", "allowed_in": "neither Raman nor infrared", "gruneisen_parameter": 0.93, "slope_cm-1_per_GPa": 2.2, "kinetic_energy_and_motion": "O 100%"}, {"frequency_cm-1": 349, "symmetry": "Eu", "allowed_in": "infrared", "gruneisen_parameter": 0.85, "slope_cm-1_per_GPa": 2.0, "kinetic_energy_and_motion": "O 86%"}, {"frequency_cm-1": 363, "symmetry": "A2u", "allowed_in": "infrared", "gruneisen_parameter": 0.48, "slope_cm-1_per_GPa": 1.2, "kinetic_energy_and_motion": "O 72%, Nb 22%"}, {"frequency_cm-1": 375, "symmetry": "Eg", "allowed_in": "Raman", "gruneisen_parameter": 0.71, "slope_cm-1_per_GPa": 1.9, "kinetic_energy_and_motion": "O 99%"}, {"frequency_cm-1": 381, "symmetry": "A1g", "allowed_in": "Raman", "gruneisen_parameter": 0.55, "slope_cm-1_per_GPa": 1.4, "kinetic_energy_and_motion": "O 98%"}, {"frequency_cm-1": 434, "symmetry": "Eu", "allowed_in": "infrared", "gruneisen_parameter": 0.98, "slope_cm-1_per_GPa": 2.9, "kinetic_energy_and_motion": "O 92%; stretches Ir–O"}, {"frequency_cm-1": 456, "symmetry": "Eg", "allowed_in": "Raman", "gruneisen_parameter": 0.98, "slope_cm-1_per_GPa": 3.1, "kinetic_energy_and_motion": "O 93%; stretches Ir–O"}, {"frequency_cm-1": 472, "symmetry": "A2u", "allowed_in": "infrared", "gruneisen_parameter": 1.27, "slope_cm-1_per_GPa": 4.1, "kinetic_energy_and_motion": "O 86%; stretches Ir–O"}, {"frequency_cm-1": 510, "symmetry": "A1g", "allowed_in": "Raman", "gruneisen_parameter": 0.93, "slope_cm-1_per_GPa": 3.3, "kinetic_energy_and_motion": "O 92%; stretches Ir–O"}, {"frequency_cm-1": 553, "symmetry": "Eu", "allowed_in": "infrared", "gruneisen_parameter": 1.36, "slope_cm-1_per_GPa": 5.2, "kinetic_energy_and_motion": "O 88%; stretches Ir–O"}, {"frequency_cm-1": 596, "symmetry": "Eg", "allowed_in": "Raman", "gruneisen_parameter": 1.21, "slope_cm-1_per_GPa": 5.0, "kinetic_energy_and_motion": "O 97%; stretches Ir–O"}, {"frequency_cm-1": 602, "symmetry": "A2u", "allowed_in": "infrared", "gruneisen_parameter": 1.23, "slope_cm-1_per_GPa": 5.1, "kinetic_energy_and_motion": "O 86%; stretches Ir–O"}, {"frequency_cm-1": 628, "symmetry": "Eu", "allowed_in": "infrared", "gruneisen_parameter": 1.74, "slope_cm-1_per_GPa": 7.5, "kinetic_energy_and_motion": "O 98%; stretches Ir–O and Nb–O"}, {"frequency_cm-1": 643, "symmetry": "A2u", "allowed_in": "infrared", "gruneisen_parameter": 1.63, "slope_cm-1_per_GPa": 7.2, "kinetic_energy_and_motion": "O 97%; stretches Ir–O and Nb–O"}, {"frequency_cm-1": 648, "symmetry": "A1g", "allowed_in": "Raman", "gruneisen_parameter": 0.7, "slope_cm-1_per_GPa": 3.1, "kinetic_energy_and_motion": "O 99%; stretches Ir–O"}, {"frequency_cm-1": 662, "symmetry": "Eg", "allowed_in": "Raman", "gruneisen_parameter": 1.8, "slope_cm-1_per_GPa": 8.2, "kinetic_energy_and_motion": "O 100%; stretches Ir–O and Nb–O"}, {"frequency_cm-1": 792, "symmetry": "A1g", "allowed_in": "Raman", "gruneisen_parameter": 1.54, "slope_cm-1_per_GPa": 8.4, "kinetic_energy_and_motion": "O 99%; stretches Ir–O and Nb–O"}], "bulk_modulus_GPa": 145, "percent_change_of_axes_for_1_percent_of_volume": {"a": 0.38, "c": 0.24}}, "ground_state": {"method": "r²SCAN", "program": "dft", "energy_above_hull_meV_per_atom": 0, "magnetic_order": "none"}, "notes_on_the_results": {"notes": ["A separate calculation of its harmonic spectrum, by frozen waves, found no imaginary mode at its own wavevectors.", "The remaining notes are on the crystal's structure and ground state.", "In r²SCAN, a gap as narrow as this crystal's is often half the real one, or less."]}, "run_times": {"this_property": ["r²SCAN relaxation in a fixed cell, 5 runs (20 atoms, 196 k-points): from 14 s (2 steps) to 27 s (6 steps) on 16 vCPUs (AMD EPYC), summing to 89 s.", "r²SCAN DFPT Γ-point phonons with their ground state, 3 runs (20 atoms, 196 k-points): 81 s to 1.9 min each on 16 vCPUs (Intel Xeon), summing to 4.8 min.", "Together these used 1.7 vCPU-hours."]}}